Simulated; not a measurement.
{"formula": "YPd12Bi3", "space_group": "P4/mmm", "property": "Bader charges", "method": {"name": "r²SCAN, with Bader's analysis of the density", "program": "our DFT code", "known_error": "In our tests on over 100 crystals, our DFT code's and VASP's mean charges of an element differed by 0.01 e in the median, and by about 0.3 e at most, in perchlorates, where our DFT code's match a calculation with all the electrons."}, "notes": ["Sites are numbered by element in the order of the structure's list, and are given only where an element's atoms differ by 0.05 e or more.", "A Bader charge is not an oxidation state: in a salt it's usually smaller, and in an alloy it also counts how the atoms share the space.", "Our own script averages the atoms' charges, and gives any maximum of the density on a bond between two like atoms of a non-metal or metalloid to those atoms.", "Electrons between the atoms, as in an electride, count as an atom's unless the density has a maximum there.", "The values leave out spin–orbit coupling."], "values": {"mean_charges_e": {"Y": 1.75, "Pd": -0.31, "Bi": 0.66}, "charges_of_unlike_sites_e": {"Pd1": -0.56, "Pd2": -0.21, "Pd3": -0.23, "Pd4": -0.41, "Pd5": -0.22}, "mean_basin_volumes_Å3": {"Y": 13.2, "Pd": 17.1, "Bi": 18.8}}, "structure": {"cell": {"a": 4.11, "c": 16.306}, "sites": [["Y", "1a", 0, 0, 0], ["Pd", "1c", 0.5, 0.5, 0], ["Pd", "1d", 0.5, 0.5, 0.5], ["Pd", "2h", 0.5, 0.5, 0.2533], ["Pd", "4i", 0, 0.5, 0.1255], ["Pd", "4i", 0, 0.5, 0.3751], ["Bi", "1b", 0, 0, 0.5], ["Bi", "2g", 0, 0, 0.2483]], "relaxed_in": "r²SCAN", "starting_structure": "a calculated one from the Alexandria database"}, "ground_state": {"method": "r²SCAN", "program": "our DFT code", "energy_above_hull_meV_per_atom": 16, "magnetic_order": "none"}, "run_times": {"this_property": ["Our DFT code, r²SCAN single point with Bader charges (16 atoms, 768 k-points): 28 s on 16 vCPUs (AMD EPYC)."]}}